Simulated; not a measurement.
{"formula": "C30H28Cu2N6O12", "space_group": "P-1", "property": "Bader charges", "method": {"name": "r²SCAN+rVV10, with Bader's analysis of the density", "program": "our DFT code", "known_error": "In our tests on over 100 crystals, our DFT code's and VASP's mean charges of an element differed by 0.01 e in the median, and by about 0.3 e at most, in perchlorates, where our DFT code's match a calculation with all the electrons."}, "notes": ["Sites are numbered by element in the order of the structure's list, and are given only where an element's atoms differ by 0.05 e or more.", "A Bader charge is not an oxidation state: in a salt it's usually smaller, and in an alloy it also counts how the atoms share the space.", "Our own script averages the atoms' charges, and gives any maximum of the density on a bond between two like atoms of a non-metal or metalloid to those atoms.", "The remaining notes are on the crystal's structure and ground state.", "r²SCAN binds monovalent Cu in oxides too weakly against divalent Cu and the metal, by about 0.1 eV for each Cu atom in our test against measurement. So it makes Cu₂O unstable against CuO and Cu, though the real one is stable.", "Without a U, the gap in r²SCAN+rVV10 of a compound with moments on an open d shell can be several times too narrow.", "r²SCAN+rVV10 can choose the wrong magnetic order, or give one to a crystal that really has none."], "values": {"mean_charges_e": {"N": -1.27, "H": 0.25, "Cu": 1.18, "C": 0.44, "O": -1.25}, "charges_of_unlike_sites_e": {"N1": -1.18, "N2": -1.32, "N3": -1.29, "H1": 0.12, "H2": 0.45, "H3": 0.62, "H4": 0.48, "H5": 0.12, "H6": 0.11, "H7": 0.63, "H8": 0.08, "H9": 0.46, "H10": 0.13, "H11": 0.1, "H12": 0.06, "H13": 0.08, "H14": 0.05, "C1": -0.02, "C2": 0.52, "C3": 1.56, "C4": -0.02, "C5": 1.7, "C6": -0.02, "C7": 0.52, "C8": 0.38, "C9": -0.02, "C10": -0.01, "C11": -0.01, "C12": 1.69, "C13": 0.38, "C14": 0.0, "C15": -0.03, "O1": -1.23, "O2": -1.27, "O3": -1.24, "O4": -1.22, "O5": -1.23, "O6": -1.29}, "mean_basin_volumes_Å3": {"N": 12.7, "H": 4.6, "Cu": 10.2, "C": 8.8, "O": 16.4}}, "structure": {"cell": {"a": 6.765, "b": 10.005, "c": 10.983, "alpha": 104.44, "beta": 100.07, "gamma": 98.7}, "sites": [["N", "2i", 0.1326, 0.2196, 0.4625], ["N", "2i", 0.1759, 0.336, 0.8444], ["N", "2i", 0.2602, 0.9018, 0.0218], ["H", "2i", -0.0009, 0.138, 0.8142], ["H", "2i", 0.0274, 0.127, 0.4361], ["H", "2i", 0.1149, 0.5942, 0.3642], ["H", "2i", 0.0634, 0.2932, 0.4306], ["H", "2i", 0.1481, 0.406, 0.2019], ["H", "2i", 0.199, 0.8444, 0.7136], ["H", "2i", 0.2594, 0.7196, 0.3369], ["H", "2i", 0.2635, 0.9793, 0.3953], ["H", "2i", 0.3025, 0.8675, 0.1002], ["H", "2i", 0.3385, 0.5937, 0.1236], ["H", "2i", 0.3429, 0.538, 0.8896], ["H", "2i", 0.3235, 0.0397, 0.9169], ["H", "2i", 0.3908, 0.4186, 0.4152], ["H", "2i", 0.4141, 0.1126, 0.0858], ["Cu", "2i", 0.1825, 0.2823, 0.6582], ["C", "2i", 0.0521, 0.2622, 0.0122], ["C", "2i", 0.068, 0.2387, 0.8849], ["C", "2i", 0.0698, 0.8493, 0.9473], ["C", "2i", 0.1557, 0.3892, 0.1017], ["C", "2i", 0.2447, 0.5737, 0.6556], ["C", "2i", 0.2593, 0.4918, 0.0582], ["C", "2i", 0.2637, 0.4617, 0.9284], ["C", "2i", 0.3081, 0.2011, 0.4111], ["C", "2i", 0.3354, 0.8311, 0.677], ["C", "2i", 0.36, 0.0693, 0.3821], ["C", "2i", 0.3887, 0.6998, 0.6492], ["C", "2i", 0.4019, 0.0864, 0.6859], ["C", "2i", 0.3961, 0.0184, 0.005], ["C", "2i", 0.4318, 0.3161, 0.3934], ["C", "2i", 0.461, 0.9461, 0.6614], ["O", "2i", -0.0011, 0.8865, 0.8531], ["O", "2i", 0.0596, 0.5778, 0.6521], ["O", "2i", 0.152, 0.6965, 0.3813], ["O", "2i", 0.2099, 0.0855, 0.6549], ["O", "2i", 0.3252, 0.4679, 0.6627], ["O", "2i", 0.4616, 0.8037, 0.2674]], "relaxed_in": "r²SCAN+rVV10", "starting_structure": "a measured one from the Crystallography Open Database"}, "ground_state": {"method": "r²SCAN+rVV10", "program": "our DFT code", "energy_above_hull_meV_per_atom": 185, "magnetic_order": "antiferromagnetic"}, "run_times": {"this_property": ["Our DFT code, r²SCAN+rVV10 single point with Bader charges (78 atoms, 60 k-points, spin-polarised): 4.0 min on 16 vCPUs (AMD EPYC)."]}}